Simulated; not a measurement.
{"formula": "YN", "space_group": "Fm-3m", "property": "each d shell's own U and V, and the gap and moments with them", "method": {"name": "linear response for U and V in r²SCAN, starting from the crystal as relaxed in r²SCAN", "program": "dft", "settings": {"element": "Y"}, "run_in": "r²SCAN+U+V", "as_run": ["The DFT code calculated U and V by linear response in r²SCAN, without spin and with no atom moved, and repeated that until they were self-consistent."], "by_quantity": ["band gap: r²SCAN with its own U and V"], "in_general": "U, the repulsion within a d shell, and V, that with the ligands' p shells, come from their occupations' response to shifted levels, self-consistently in r²SCAN, on the ground state's structure and magnetic order. A U belongs to its functional and orbitals, here the 2+ ions'. Gaps missed measured ones by 0.4 eV on average in chlorides, bromides and chalcogenides, and 1 in oxides. MnF₂'s is over 3 eV too narrow. The DFT code calculates the states, their responses and each U and V. Our own scripts take means, gaps and orbitals' shares from its outputs, and the middle of any V that it gives only as a range.", "caveats": ["U and V are calculated, but the orbitals on which they act were chosen here partly for giving gaps nearer to some measured ones, perhaps including this crystal's."]}, "notes": ["The DFT code calculated U and V by linear response in r²SCAN, without spin and with no atom moved, and repeated that until they were self-consistent."], "structure": {"cell": {"a": 4.896}, "sites": [["Y", "4a", 0, 0, 0], ["N", "4b", 0.5, 0.5, 0.5]], "relaxed_in": "r²SCAN", "starting_structure": "a measured one from the Crystallography Open Database"}, "values": {"mean_U_by_linear_response_in_r²SCAN_in_eV": 2.84, "mean_V_to_the_ligands_by_linear_response_in_r²SCAN_in_eV": 0.65, "band_gap_by_r²SCAN+U+V_in_eV": 1.37, "band_gap_by_r²SCAN+U_with_its_own_U_and_no_V_in_eV": 1.29, "largest_moment_of_an_atom_by_r²SCAN+U+V_in_μB": 0}, "notes_on_the_results": {"notes": ["U: Y 2.84 eV. V: Y–N 0.65 eV at 2.45 Å.", "Raising the d levels of one Y atom drives electrons out of its shell at 0.227 per eV with the potential held, and at 0.144 once the other electrons have responded. U is roughly the difference of those two rates' reciprocals.", "Occupations of the natural d orbitals, out of 1: Y, 1.39 electrons, 0.21 × 2, 0.09 × 3 of each spin.", "Band gap: U and V give 1.37 eV, the same U alone gives 1.29 eV, and plain r²SCAN gives 0.53 eV.", "Within 0.3 eV of the k-mesh's band edges, the valence band is 97% N p, and the conduction band 98% Y d. Here d is counted on the 2+ ions' orbitals."]}, "run_times": {"this_calculation": ["r²SCAN+U+V self-consistent Hubbard parameters by DFPT with ground states and bands (2 atoms, 4×4×4 k-mesh, 16-point q-mesh): 17 s on 4 vCPUs (AMD EPYC)."]}}